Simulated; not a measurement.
{"formula": "Zr4IrC2", "space_group": "Cmcm", "property": "orbital make-up of the electronic states", "method": {"name": "r²SCAN, with Löwdin's projections of the states", "program": "our DFT code", "known_error": "In our tests on 61 crystals, our DFT code and VASP agreed within 0.05 eV on a centre and 1 point on a share nine times in ten, but another choice of orbitals often changes a share by 10 to 60% of itself, and typically moves a centre by 0.1 eV, or by 0.3 for an early metal's d and 0.7 for a metal's p."}, "notes": ["Our DFT code projects the states on free atoms' orbitals, made orthogonal by Löwdin's method, and our own script averages over energy, so counts and shares are approximate.", "A shell's centre is the mean energy of the middle 80% of its filled states, over all its element's atoms, and its marks are the means around their 10% and 90% points. Its count includes its share of the bonds, so a formally empty shell has one too.", "Energies are from the Fermi level, and states are counted down to −12 eV, or −17 for Zr 4d and C 2p. A shell may have gaps between its marks, so its centre is a mean and needn't be a level. Weight in a distant band can pull a mark far out, and the centre too.", "Densities of states are of both spins, and are converged to about 5%, except beside narrow peaks and in dips. Those at the Fermi level are averaged over about 0.1 eV, so beside a steep edge they take in its tail.", "The rest of the states lies in shells that aren't named, such as most elements' outer s, or in no orbital, as between the atoms. Most metals' empty p shells aren't projected on, so their neighbours' counts and shares take in part of that weight.", "These states are calculated without spin–orbit coupling, which would split Ir 5d."], "values": {"filled_shells": {"Zr 4d": {"electrons_per_atom": 2.9, "centre_eV": -2.45, "lower_mark_eV": null, "upper_mark_eV": -0.4}, "Ir 5d": {"electrons_per_atom": 7.9, "centre_eV": -3.07, "lower_mark_eV": -4.1, "upper_mark_eV": -1.8}, "C 2p": {"electrons_per_atom": 3.3, "centre_eV": -2.76, "lower_mark_eV": -4.3, "upper_mark_eV": -1.6}}, "states_at_the_fermi_level_per_eV_per_atom": 0.34, "mean_states_per_eV_per_atom_in_ranges_from_the_fermi_level": {"−1.5 to 0 eV": 0.53, "−0.3 to 0 eV": 0.52, "0 to 0.3 eV": 0.37, "0 to 1.5 eV": 0.44}, "shares_at_the_fermi_level_percent": {"Zr 4d": 69, "Ir 5d": 9, "C 2p": 7, "the rest": 15}, "states_at_the_fermi_level_per_eV_per_atom_of_its_element": {"Zr 4d": 0.42, "Ir 5d": 0.22, "C 2p": 0.081}}, "structure": {"cell": {"a": 3.375, "b": 11.258, "c": 12.02}, "sites": [["Zr", "4a", 0, 0, 0], ["Zr", "4c", 0, 0.4316, 0.25], ["Zr", "8f", 0, 0.2697, 0.6081], ["Ir", "4c", 0, 0.1101, 0.25], ["C", "8f", 0, 0.3656, 0.0596]], "relaxed_in": "r²SCAN", "starting_structure": "a calculated one from the Alexandria database"}, "ground_state": {"method": "r²SCAN", "program": "our DFT code", "energy_above_hull_meV_per_atom": 50, "magnetic_order": "none"}, "notes_on_the_results": {"notes": ["Part of Zr 4d lies far down, among the s bands, which pull its lower mark down to −6.3 eV, so that isn't given as a value.", "Within 1.5 eV of the Fermi level the density of states, per eV and atom and averaged over about 0.1 eV, is highest (0.93) at −0.40 eV. It stays above half of that from −0.93 to −0.12 eV. Within 1.5 eV of the Fermi level it is lowest (0.24) at −1.10 eV."]}, "run_times": {"this_property": ["Our DFT code, r²SCAN single point with density of states (14 atoms, 363 k-points, 2,400-point k-mesh for the density of states): 48 s on 16 vCPUs (AMD EPYC)."]}}